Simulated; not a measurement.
{"formula": "Li3Cr2VO6", "space_group": "C2/m", "property": "orbital make-up of the electronic states", "method": {"name": "r²SCAN+U (U = 1 eV on Cr and 1 eV on V), with Löwdin's projections of the states", "program": "our DFT code", "known_error": "In our tests on eleven compounds of Cr to Ni, VASP's U, which acts on other orbitals than our DFT code's, gave the d states 1 to 9 points more of the valence edge, in one made the lowest empty state another band's, and moved the d states' centre up by up to 0.4 eV and the anion's p down by up to 0.6 in the five where those were compared, while another choice of orbitals often changes a share by 10 to 60% of itself."}, "notes": ["Our DFT code projects the states on free atoms' orbitals, made orthogonal by Löwdin's method, and our own script averages over energy, so counts and shares are approximate.", "A shell's centre is the mean energy of the middle 80% of its filled states, over all its element's atoms, and its marks are the means around their 10% and 90% points. Its count includes its share of the bonds, so a formally empty shell has one too.", "What a shell has below the lowest energy that is counted, as in the 2s bands of N, O and F, is left out, so its count can be short.", "Energies are from the valence-band top, and states are counted down to −12 eV. A shell may have gaps between its marks, so its centre is a mean and needn't be a level. Weight in a distant band can pull a mark far out, and the centre too.", "The U lowers the filled states of the shell that it acts on and raises the empty ones, so these figures depend on its size.", "The shares of the highest filled and the lowest empty state are means over any states that are degenerate with them. Those within 0.3 eV can differ, since a flatter band nearby can outweigh that state.", "The rest of the states lies in shells that aren't named, such as most elements' outer s, or in no orbital, as between the atoms. Most metals' empty p shells aren't projected on, so their neighbours' counts and shares take in part of that weight.", "The remaining notes are on the crystal's structure and ground state.", "In our tests on oxides, the gap in r²SCAN with a U missed measured ones by 0.5 eV on average, and was about as often too wide as too narrow.", "r²SCAN+U can choose the wrong magnetic order, or give one to a crystal that really has none."], "caution": "The crystal's structure or ground state is in some doubt; see the notes after the results.", "structure": {"cell": {"a": 12.779, "b": 2.917, "c": 5.846, "beta": 104.15}, "sites": [["Li", "2a", 0, 0, 0], ["Li", "4i", 0.3306, 0, 0.6653], ["Cr", "4i", 0.3328, 0, 0.1667], ["V", "2c", 0, 0, 0.5], ["O", "4i", 0.1646, 0, 0.5989], ["O", "4i", 0.1715, 0, 0.0687], ["O", "4i", 0.4952, 0, 0.2611]], "relaxed_in": "r²SCAN+U (U = 1 eV on Cr and 1 eV on V)", "starting_structure": "a calculated one from the Materials Project"}, "values": {"filled_shells": {"Cr 3d": {"electrons_per_atom": 4.1, "centre_eV": -2.99, "lower_mark_eV": -6.1, "upper_mark_eV": -1.0}, "V 3d": {"electrons_per_atom": 3.2, "centre_eV": -2.46, "lower_mark_eV": -5.9, "upper_mark_eV": -0.1}, "O 2p": {"electrons_per_atom": 5.1, "centre_eV": -4.28, "lower_mark_eV": -6.1, "upper_mark_eV": -2.2}}, "shares_within_0.3_eV_of_the_valence_band_top_percent": {"V 3d": 73, "O 2p": 22, "Cr 3d": 3, "the rest": 2}, "shares_within_0.3_eV_of_the_conduction_band_bottom_percent": {"V 3d": 82, "O 2p": 12, "Cr 3d": 4, "the rest": 1}, "shares_of_the_highest_filled_state_percent": {"V 3d": 72, "O 2p": 25, "Cr 3d": 2, "the rest": 2}, "shares_of_the_lowest_empty_state_percent": {"V 3d": 78, "O 2p": 14, "Cr 3d": 5, "the rest": 2}}, "ground_state": {"method": "r²SCAN+U", "program": "our DFT code", "energy_above_hull_meV_per_atom": 2, "magnetic_order": "antiferromagnetic"}, "notes_on_the_results": {"notes": ["The remaining notes are on the crystal's structure and ground state.", "The electrons with a U may settle in several states, and this is the lowest that a search found in this cell."]}, "run_times": {"this_property": ["Our DFT code, r²SCAN+U single point with density of states (24 atoms, 243 k-points, 2,000-point k-mesh for the density of states, spin-polarised): 4.7 min on 16 vCPUs (Intel Xeon)."]}}